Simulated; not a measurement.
{"formula": "CoGa(BO3)2", "space_group": "R-3", "property": "effective masses", "method": {"name": "r²SCAN+U without spin–orbit coupling or phonons, as the bare bands' conductivity masses, averaged over each edge's carriers at 300 K", "program": "The DFT code and BoltzTraP2 26.3.1", "known_error": "We have no test on bands as narrow as its electrons', whose masses depend strongly on the functional and the U, and whose real carriers often hop as small polarons."}, "notes": ["A carrier's mass is the harmonic mean over directions.", "The distance to the next band is the least at one k-point, among the states within 0.1 eV of the edge.", "Coordinates of k are in the reciprocal axes of the conventional cell.", "The remaining notes are on the crystal's structure and ground state.", "In a compound of low-spin Fe, Co or Ni without moments, the gap in r²SCAN+U can be too wide as well as too narrow."], "values": {"electron_mass_mₑ": 6.5, "electron_masses_by_direction_mₑ": {"in the ab plane": 6.7, "along c": 6.0}, "electron_density_of_states_mass_mₑ": 20, "effective_density_of_conduction_states_at_300_K_per_cm3": 2.3e+21, "conduction_bottom_at": "near k = (0.41, −0.3, 1.1)", "distance_to_the_next_conduction_band_eV": 0.02, "hole_mass_mₑ": 2.3, "hole_masses_by_direction_mₑ": {"in the ab plane": 3.9, "along c": 1.3}, "hole_density_of_states_mass_mₑ": 9.7, "effective_density_of_valence_states_at_300_K_per_cm3": 7.6e+20, "valence_top_at": "near k = (0.48, −0.12, 0.64)", "distance_to_the_next_valence_band_eV": 0.28}, "structure": {"cell": {"a": 4.515, "c": 13.955}, "sites": [["Co", "3a", 0, 0, 0], ["Ga", "3b", 0, 0, 0.5], ["B", "6c", 0, 0, 0.2535], ["O", "18f", 0.0064, 0.3076, 0.7482]], "relaxed_in": "r²SCAN+U (U = 2.3 eV on Co)", "starting_structure": "a calculated one from the Alexandria database"}, "ground_state": {"method": "r²SCAN+U", "program": "dft", "energy_above_hull_meV_per_atom": 29, "magnetic_order": "none"}, "notes_on_the_results": {"notes": ["The conduction band comes within 0.02 eV of its bottom at a point near k = (0.41, −0.3, 1.08) too.", "The remaining notes are on the crystal's structure and ground state.", "The crystal's relaxation began in space group P-1 with 10 atoms in the primitive cell, and ended within 0.03 Å of the higher symmetry of space group R-3."]}, "run_times": {"this_property": ["r²SCAN+U single point with band energies, 6 runs (10 atoms, 448 k-points): from 8 s (bands at 298 k-points) to 10 s (bands at 320 k-points) on 16 vCPUs (AMD EPYC), summing to 53 s.", "BoltzTraP2, band interpolation and Boltzmann transport (10 atoms, 4 bands, 731 irreducible k-points): 25 s on 4 vCPUs (AMD EPYC).", "Together these used 16 vCPU-minutes."]}}